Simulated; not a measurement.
{"formula": "Li5NIBr", "space_group": "Imm2", "property": "refractive index and optical absorption", "method": {"name": "r²SCAN by independent particles, moved to HSE06's gap, without excitons, local fields, phonons or spin–orbit coupling", "program": "dft", "known_error": "In our tests on 54 crystals with direct gaps over 1.2 eV, it missed the refractive index measured below the gap by 3% on average, while Abbe numbers were about a quarter too high, and absorption near the edge was often only half the measured."}, "notes": ["If p, d or f levels of I form a band edge, spin–orbit coupling mixes them, which can shrink the spread between polarisations.", "The onsets share the error of HSE06's gap. In our tests on 150 semiconductors to which it gave 1 to 4 eV, HSE06 missed the measured gap by 0.3 eV on average, and was up to about 1 eV too narrow in ionic ones.", "The remaining notes are on the crystal's structure and ground state.", "The gap in r²SCAN is typically 20 to 30% too narrow, by our tests."], "structure": {"cell": {"a": 3.992, "b": 6.274, "c": 11.999}, "sites": [["Li", "2a", 0, 0, 0], ["Li", "4d", 0, 0.2836, 0.3874], ["Li", "4d", 0, 0.2986, 0.6194], ["N", "2b", 0, 0.5, 0.5007], ["I", "2b", 0, 0.5, 0.1697], ["Br", "2b", 0, 0.5, 0.8265]], "relaxed_in": "r²SCAN", "starting_structure": "a calculated one from the Open Quantum Materials Database"}, "values": {"refractive_index_at_long_wavelengths": 1.91, "electronic_permittivity": 3.64, "refractive_index_at_589_nm": 1.98, "refractive_index_at_589_nm_by_polarisation": {"along a": 1.97, "along b": 2.0, "along c": 1.97}, "birefringence_at_long_wavelengths": 0.027, "birefringence_at_589_nm": 0.028, "abbe_number": 16, "onset_of_direct_absorption_at_1_per_μm_eV": 3.6, "onset_above_band_gap_eV": 0.22, "onset_of_direct_absorption_at_10_per_μm_eV": 4.04, "direct_absorption_at_589_nm_per_μm": 0, "efficiency_of_an_ideal_solar_cell_0.5_μm_thick_by_direct_absorption_percent": 0.8}, "ground_state": {"method": "r²SCAN", "program": "dft", "energy_above_hull_meV_per_atom": 8, "magnetic_order": "none"}, "notes_on_the_results": {"notes": ["Every transition is moved up by 0.54 eV, which makes the least direct gap 3.55 eV, as in HSE06. The band gap in HSE06 is 3.38 eV, and without phonons nothing is absorbed between the two.", "The transition across r²SCAN's least direct gap, at Γ, is allowed: its Kane energy 2|p|²/m is 1.05 eV, as a mean over polarisations (3.1 along a, 0.00 along b and 0.00 along c). Another strong transition lies only 0.12 eV higher, and isn't counted.", "Some polarisation reaches 1 per μm at 3.56 eV, and at 3.67 eV all of them do, a spread of 0.11 eV. By axis, it is first reached at 3.56 eV along a, 3.63 eV along b and 3.67 eV along c.", "Up to 11 eV, the mean ε₂, smoothed by 0.1 eV, has peaks of 4.3 at 5.1 eV, 5.0 at 8.0 eV, 5.0 at 9.4 eV and 3.5 at 10.4 eV."]}, "run_times": {"this_property": ["HSE06 single point with band energies (8 atoms, 72 k-points, bands at 2 k-points): 12 s on 16 vCPUs (Intel Xeon).", "r²SCAN single point with independent-particle optics (8 atoms, 120 k-points, 60-point k-mesh for the optics, 52 bands, k·p interpolation between the k-points): 40 s on 4 vCPUs (Intel Xeon).", "r²SCAN single point with independent-particle optics (8 atoms, 120 k-points, 1 k-point for the optics, 15 empty bands): 18 s on 4 vCPUs (Intel Xeon).", "Together these used 7.1 vCPU-minutes."]}}